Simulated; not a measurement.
{"formula": "Ni12ZnSb3", "space_group": "P4/mmm", "property": "Mössbauer parameters", "of": {"nucleus": "121Sb"}, "method": {"name": "r²SCAN", "program": "dft", "known_error": "In our tests its isomer shifts missed 16 measured ones by 0.5 mm/s on average, and its quadrupole couplings missed 83 measured ones of various elements, three of them Sb's, by 10% in the median."}, "notes": ["The parameters are for atoms at rest. Velocities are for the γ ray of 37.13 keV. The coupling is eQVzz, for the ground level's tabulated quadrupole moment Q of −543 mb (Stone, IAEA, INDC(NDS)-0833, 2021). A site's number counts its element's sites in the structure's order.", "The hyperfine field rests on the calculated magnetic order, leaves out its orbital and dipolar parts, and isn't given as a value. At Sb in Pd₂MnSb it was 15% too large (Phys. Rev. C 13, OSTI 7362589).", "The isomer shift is against InSb, from the density at the nucleus by a straight line that is fitted to the measured shifts of 16 sites. In our tests that line put InSb itself at +0.47 mm/s, and not at zero. How well it ranks similar crystals hasn't been tested.", "Spin–orbit coupling is left out, which can move the gradients at and beside Sb. In our tests it moved some heavy elements' by next to nothing, and Bi's in Bi₂Se₃ by over half.", "The gradients are those of the magnetic state, whose order, uneven filling of the orbitals or slight distortion can give a site a gradient or an asymmetry that the structure's symmetry forbids.", "The remaining notes are on the crystal's structure and ground state.", "r²SCAN can give a metal moments that are too large, or that the real one lacks, and can choose the wrong order."], "caution": "The crystal's structure or ground state is in some doubt; see the notes after the results.", "values": {"sites": {"Sb1": {"isomer_shift_mm_per_s": 2.99, "quadrupole_coupling_mm_per_s": -0.31, "Vzz_1e21_V_per_m2": 0.7, "asymmetry": 0, "Vzz_axis": "along c", "contact_hyperfine_field_T": null}, "Sb2": {"isomer_shift_mm_per_s": 2.93, "quadrupole_coupling_mm_per_s": -0.84, "Vzz_1e21_V_per_m2": 1.92, "asymmetry": 0, "Vzz_axis": "along c", "contact_hyperfine_field_T": null}}, "mean_isomer_shift_mm_per_s": 2.95}, "structure": {"cell": {"a": 3.672, "c": 14.434}, "sites": [["Ni", "1a", 0, 0, 0], ["Ni", "1b", 0, 0, 0.5], ["Ni", "2g", 0, 0, 0.2479], ["Ni", "4i", 0, 0.5, 0.1165], ["Ni", "4i", 0, 0.5, 0.3724], ["Zn", "1c", 0.5, 0.5, 0], ["Sb", "1d", 0.5, 0.5, 0.5], ["Sb", "2h", 0.5, 0.5, 0.2408]], "relaxed_in": "r²SCAN", "starting_structure": "a calculated one from the Alexandria database"}, "ground_state": {"method": "r²SCAN", "program": "dft", "energy_above_hull_meV_per_atom": 20, "magnetic_order": "ferromagnetic", "kind_of_order_is_decided_in_this_method": false}, "notes_on_the_results": {"notes": ["At Sb1 the calculation gives a contact hyperfine field of −3.8 T, counted as positive along the crystal's net spin moment.", "At Sb2 the calculation gives a contact hyperfine field of −1.3 T, counted as positive along the crystal's net spin moment.", "By Löwdin's projections, Sb1's valence shell holds 1.61 s and 3.59 p electrons, of which the p orbital along the axis of Vzz holds 1.19 electrons, and the two across it 1.20 each on average; Sb2's valence shell holds 1.62 s and 3.61 p electrons, of which the p orbital along the axis of Vzz holds 1.20 electrons, and the two across it 1.21 each on average. These counts move charge from anions to cations, so they compare only between sites with like neighbours, and to about 0.03 electron. In our tests an imbalance of under 0.2 electron followed the gradient poorly. In a few test crystals an s electron was worth about −19 mm/s of shift, and a p electron +1.", "The remaining notes are on the crystal's structure and ground state.", "The magnetic order is undecided, since the lowest states are too close to rank with confidence."]}, "run_times": {"this_property": ["r²SCAN single point with electric field gradients, 2 runs (16 atoms, spin-polarised): 1.9 min (484 k-points) and 2.4 min (972 k-points) on 16 vCPUs (Intel Xeon).", "r²SCAN single point (16 atoms, 1,568 k-points, spin-polarised): 1.9 min on 16 vCPUs (AMD EPYC).", "Together these used 1.7 vCPU-hours."]}}